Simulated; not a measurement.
{"film": "Mo5Si3", "face": "Mo₅Si₃(110)", "precursor": "MoCl4", "co_reactants": ["SiH2Cl2"], "about": "A calculated cycle of thermal atomic layer deposition (ALD), in growth on one face of the film itself, so it says nothing of nucleation on another material. Its values are calculated, and use a measurement only where they say so. The precursor and the process may never have been tried, and volatility wasn't calculated. * marks an adsorbed species, (g) a gas and (s) a solid. Formulas show which atoms are joined, and no multiple bonds.", "caveat": "In rev-vdW-DF2's tests of this slab with Cl, CO and an adatom, a finer k-mesh than the energies' moved an energy of adsorption by up to 0.01 eV (0.7%), a wider cell (where the site was the same) by 0.010 eV (0.5%), and more held layers by 0.11 eV (5.8%), where the percentages are of those energies' mean size.", "series": ["Thermal ALD on Mo₅Si₃(110) with SiH2Cl2, in which the metal's precursor changes", "Thermal ALD on Mo₅Si₃(110) from MoCl4, in which the co-reactant changes", "Thermal ALD from MoCl4 and SiH2Cl2, in which the film or its face changes"], "conditions": "MoCl4 at 10 Pa for 2 s, then SiH2Cl2 at 100 Pa for 10 s, each followed by 5 s in vacuum. Single MoCl4 units are in equilibrium with larger molecules, which are taken to land as such units with no barrier.", "method": {"slab": "The slab was cut from the crystal at rev-vdW-DF2's lattice (a = 9.661, c = 4.905 Å), and is 6.8 Å thick, with its lowest 39% of atoms held and Si outermost. In rev-vdW-DF2 it had the lowest surface energy of 18 endings of 3 low-index faces that aren't polar, each in its smallest cell, at chemical potentials midway between those of the film's equilibria with its two neighbouring solids.", "dft": "Plane-wave PAW DFT in our DFT code. Each adsorbed fragment and each step was calculated alone on a slab about 11 to 14 Å wide. Learned potentials proposed poses and paths, and rev-vdW-DF2 gave the structures and the adsorbates' harmonic vibrations. r²SCAN+rVV10, optB88-vdW and RPBE are single points on those. optB88-vdW is close kin to rev-vdW-DF2, so their agreement shows little. RPBE has no dispersion, and can leave a molecule unbound on those structures, which acts as a false barrier to its landing, so its kinetics means little for bulky precursors.", "network": "The steps were listed by rule: the loss of each ligand, the scissions of small fragments, chosen transfers of H and of ligands, and the ways to volatile products. A step outside that list may be faster. A metal complex or silane that any of our cycles doses is taken only in the pose in which it lands, even where a step makes it on the face. Some have a form that is lower by 0.2 to about 2 eV, so such a step can be far too slow.", "rates": "Harmonic transition-state theory, on the adsorbates' own modes less a saddle's lowest, with those under 50 cm⁻¹ raised to that, and ideal gases with their full entropy. There's no tunnelling, and equivalent paths count once. Diffusion and a molecule's landing in its adsorbed state are assumed to have no barrier. An atom joins or leaves a solid, with no barrier, as a bare adatom. On a flat face a lone one usually lies well above the solid, so the last ligand may leave more easily at a real step or island. A metal atom can also do so with one of the face's O, as at a kink, and in a further run with one halogen. Either can give etching, which may or may not be real. Where DFT's layers of a compound film's own elements, or of Al or Zn, gather into islands, atoms also pass straight between those and the solids, which can speed etching as well as growth, though a step's values are a lone adatom's. Other atoms first have to leave theirs.", "simulation": "Our own mean-field rate equations, with 15 sites a nm² and nothing fitted to measurements, ran from the clean face for up to 100 cycles. Residues can go on building up for thousands, so even a growth that isn't marked as still changing may later fall, or stop. By-products never return, one with a metal, Si or B but no C or H leaves no faster than its vapour pressure in that functional allows (where it isn't also a reactant, and the calculated solids and 100 Pa of O2 can make it up; RPBE's is often many powers of ten above the others', and can give false etching), and the face keeps its structure. In a cycle, residues stay on top and block the face, and a solid that their chemical potentials favour is only noted. The precursor was also run by itself, on the steps that all its cycles on this face share, and once more with its metal's carbides, nitrides, oxides and phosphides free to grow and one atomic layer of the film within reach. Any carbon of its own can also become graphite, with no barrier, in a third such run, and in no other. In those three its own O, and its N except on a nitride, are crowded as its other fragments are. No other solid has a surface of its own, so the model can miss the growth of an oxide that ends a real window. The cycles ended sooner only where they repeated exactly, or were very slow to integrate. Any others are marked as still changing if their deposit varied by over 5% plus 0.005 atoms a nm² in the last 30, unless they swing. A swing's mean can depend on the time steps. The metal and each calculated compound of the film's two elements can grow, with no barrier to nucleation or to mixing, though a bare metal atom reaches a compound only through its pure solid, and one atomic layer of the earlier film can react in each cycle, or in the whole of a reactant's run by itself. Many windows rest on that depth. Si or B that nothing takes up stays adsorbed, so its dose limits itself by assumption. Bare foreign adatoms that are under 1e-20 a site name no solid, unless the face also holds islands of them, or bare carbon chains.", "crowding": "A fragment's binding weakens as in DFT's layers of it, or of one with the same two or more atoms other than H, and steeply beyond the densest, which a small cell can make too sharp for a large ligand. Any other, and NH3, is raised by the layer's spreading pressure times its van der Waals footprint, and if it's volatile by at most its binding. Any attraction in DFT's layers is left out, unless single atoms gather into islands. A gas with a calculated vapour pressure counts as volatile above 1e-4 Pa, a sharp switch that can itself start or stop the growth. Only this cycle's own layers lend their curves, so another cycle on this face may crowd the same fragment differently. A molecule that may lie on top of the layer takes almost no room, so one that evaporates slowly can pile up past a layer. A metal complex's saddle is raised as its reactants are, and any other by the mean of its two sides. There are no hydrogen bonds between unlike species, so NH3 and H2O are hindered too much. In 5678 of our rev-vdW-DF2 calculations of a fragment or a saddle in a layer of another, made after this rule was chosen, the mean rise was 0.52 eV, and 0.80 eV by this rule, whose mean error was 0.50 eV (77% of the rises' mean size). 40% of those layers were of O, CO, Cl or F, and 75% on pure metals. A full layer can jam, since a step's products need their whole size in it, which can give a false lack of growth. Growth can be very sensitive to those sizes: making one residue 7% smaller cut one cycle's a hundredfold, and giving fragments that differ only in H their own sizes, in place of one, moved some onsets by over 200 K, in several functionals alike. The model also assumes that H crowds only H, that bare metal atoms crowd only each other, that a co-reactant's own O, N, halogen, Si, B, Al or Zn species crowd only each other (but for O beside a halide or oxide precursor), and that all the rest crowd each other. In DFT's layers those groups do crowd each other. The assumption stands in for a real layer's defects and for reactions on top of it, so the groups' amounts can add up to more than a real face holds. One further run has a single group."}, "checks_against_measurements": ["This model missed our pass mark against published processes (70% of each outcome right, and temperatures within 50 K, better than guessing their median and 75% in order). So did an earlier version, whose cases guided its changes. It ran at its own doses, on flat faces, and is fitted to no case, but wasn't built blind to any. Growth counted, self-limited or not, at any temperature that the paper tried, unless one foreign solid stayed favoured. The figures are rev-vdW-DF2's. Its new cases are too few for a pass. Of 6 processes that grew the metal, it grew it in 3, but all of those are just old cases with one more dose. In 6 that grew an oxide or a nitride, it grew no metal, but nothing else either. For 7 precursors, its temperatures of decomposition were a mean 219 K from the published ones (42% of the absolute temperature; +162 K with its sign), or 120 K (23%; +40 K) if their carbon can become graphite, against 85 K for guessing their median. Many of the published ones are only upper bounds, and one is disputed. On the old cases, which are no test of the changes, it grew the metal in 19 of the 24 that did (RPBE in 4, and rev-vdW-DF2 in 2 if every adsorbate crowds every other), and wrongly in 3 of the 11 that didn't. It was off by 78 K (16%; +58 K) in 18 lowest reported temperatures of growth, against 47 K for guessing, and by 267 K (50%; +255 K) in 8 of decomposition, or 126 K (24%; +37 K) with graphite, against 86 K. Temperatures outside 50 to 650 °C count as those ends, and without graphite 9 of the 15 precursors didn't decompose below 650 °C. Most of the processes that grew the metal burn the ligands of Ru, Rh or Ir, and none confirms the model's growth from a chloride, or of a silicide or an aluminide.", "The model also missed our pass mark on published processes for Co, Cu, Ni, Pt, W and four nitrides, with no silicide or aluminide among them. They were listed beforehand, but the model was then changed after runs on closely related cycles, and a few weren't calculated. In rev-vdW-DF2 it grew the metal in 13 of 15 that did (7 if every adsorbate crowds every other, and 4 in RPBE), though two of those were only a Cu precursor's own decomposition. The count stayed at 13 until more of nitrogen's steps were added, which made it 14, but that came after these results had been seen, so the gain is no test. It grew the metal in just 2 of 12 more that had been set aside as poorer tests. It grew a conducting nitride in 2 of 10 that did, and only from 450 °C. Of 28 that gave an oxide, another nitride or nothing, it wrongly grew the conductor in 11 (4 with that crowding), and nothing in 14. With O₂ or O₃ as the only co-reactant, all 12 processes of Co, Cu, Ni and W really gave oxides, but it gave the metal in 7. It was off by a mean 122 K (23% of the absolute temperature; +89 K with its sign) in 11 lowest reported temperatures of growth, most of all on the nitrides, against 79 K for guessing their median. In 11 temperatures of decomposition, many only bounds and none on Cu or Ni, it was off by 264 K (51%; +264 K), or 135 K (26%; +84 K) with graphite, against 66 K. Those figures count as 650 °C the 2 that didn't grow below that, and the 7 that didn't decompose (1 with graphite).", "Against the tabulated enthalpies of 26 whole reactions of 12 precursors (halides, carbonyls and RuO₄), for each molecule of precursor, the mean absolute error was 1.57 eV (47% of the mean size) in rev-vdW-DF2, 1.59 (47%) in r²SCAN+rVV10, 1.94 (57%) in optB88-vdW and 1.76 (52%) in RPBE. Every one was too far uphill in every method, so the methods' spread doesn't show this error. VASP repeated three of them in all but RPBE, and was a further 0.05 to 0.36 eV uphill (2% to 13% of the error). In rev-vdW-DF2, 93 differences between them of over 0.3 eV (5.1 on average) were 15% off, and 95% had the right sign. So rev-vdW-DF2 missed our pass mark (0.5 eV and 15%). For 3 that burn two precursors' ligands, the mean absolute error was 5.53 eV (8.9% of the mean size) in rev-vdW-DF2, 4.46 (7.1%) in r²SCAN+rVV10, 5.67 (9.1%) in optB88-vdW and 4.88 (7.8%) in RPBE. So rev-vdW-DF2 missed our pass mark (the same).", "Against 15 barriers of small molecules on Ru, Rh, Ir and NiAl, derived from measurements (three are those of functionals that match molecular beams, one of them RPBE), the mean absolute error was 0.41 eV (46% of the mean size) in rev-vdW-DF2, 0.50 (55%) in r²SCAN+rVV10, 0.35 (39%) in optB88-vdW and 0.16 (18%) in RPBE. On average rev-vdW-DF2 put the 7 from the gas 0.56 eV (77%) too low, the 5 splittings on the surface 0.29 eV (31%) too low and the 3 recombinations 0.28 eV (22%) too high. In rev-vdW-DF2, 29 differences between them of over 0.2 eV (0.87 on average) were 58% off, and 86% had the right sign. So rev-vdW-DF2 missed our pass mark (0.2 eV and 25%, with differences under 50% off and 85% right in sign). RPBE met it. Trends between faces are barely tested. No measured case had a halogen, a precursor or a large ligand, or was on Mo or a silicide.", "Against 9 binding energies of H, O and small molecules on Ru, Rh and Ir, derived from measurements, the mean absolute error was 0.33 eV (29% of the mean size) in rev-vdW-DF2, 0.49 (43%) in r²SCAN+rVV10, 0.33 (29%) in optB88-vdW and 0.29 (25%) in RPBE. In rev-vdW-DF2, all of them were too strong. RPBE's error is mostly that of NH₃ and two alkanes, which it binds too weakly or not at all. In rev-vdW-DF2, 7 differences between them of over 0.2 eV (0.61 on average) were 25% off, and 100% had the right sign. So rev-vdW-DF2 missed our pass mark (0.2 eV and 25%, with differences under 50% off and 85% right in sign). Trends between faces are barely tested. No measured case had a halogen, a precursor or a large ligand, or was on Mo or a compound."], "this_network": {"fragments": 25, "steps": {"with a saddle": 29, "with an estimated top": 3, "dropped, since a fragment of theirs falls apart by itself": 1}, "layers": 7}, "how_steps_are_given": "Each functional's list is the reaction energy and the barrier (electronic, in eV), and log10 of the rate constant per second at 200, 300 and 400 °C. All are for the bare face, and count from reactants that lie apart, so crowding changes them. A rate is the constant times each reactant's coverage, and a landing's is for one site at its dose's pressure. The bonds and the prefactor are rev-vdW-DF2's, and the prefactor goes with the electronic barrier at 300 °C. The lists of fastest steps rank only scissions, chosen transfers and desorption, and not additions or most other reverse steps, which may be faster.", "cycle": {"simulation": "rev-vdW-DF2's at 350 °C", "outcome": "self-limited growth, off the film's composition", "its last cycle's balance for each Mo atom, to two figures, without traces but with side reactions, which an endless supply of gas can make huge": "1.1 MoCl4(g) + 300000 SiH2Cl2(g) → MoSi2(s) + 0.14 MoCl3(g) + 64 SiHCl3(g) + 300000 SiCl2(g) + 56 SiH3Cl(g) + 300000 H2(g) + 0.23 HCl(g)", "route": "One closed route along that cycle's net flows, for one unit of MoSi2. Others run beside it, so its net reaction needn't be the balance.", "net": {"reaction": "MoCl4(g) + 10 SiH2Cl2(g) → MoSi2(s) + 8 SiHCl3(g) + 6 H2(g)", "electronic energy, and free energy at 200, 300 and 400 °C with each gas at 1 bar, in eV": {"rev-vdW-DF2": [-4.79, -5.81, -5.97, -6.15], "r²SCAN+rVV10": [-4.67, -5.68, -5.85, -6.03], "optB88-vdW": [-4.09, -5.11, -5.27, -5.45], "RPBE": [-3.59, -4.6, -4.77, -4.95]}, "agreement": "The functionals agree on the sign at 300 °C, where they differ by up to 1.20 eV, or 22% of its mean size.", "by_other_methods": {"about": "Enthalpy at 298 K, partly from measurement. The gases and the solid's free atoms are in each method, in Gaussians, with rev-vdW-DF2's vibrations. The atoms condense by their elements' measured enthalpies of sublimation (CRC Handbook, 2000), and a compound forms from its elements in rev-vdW-DF2. It has no spin–orbit coupling, whose lowering of a heavy atom would put deposition further downhill. No rate or simulation uses it. Against the tabulated enthalpies of 12 reductions of gaseous halides and oxides by H₂, the mean absolute error was 0.46 eV (20% of the mean size) in ωB97M-V, 0.55 (23%) in ωB97M(2) and 0.35 (15%) in CCSD(T). So ωB97M-V missed our pass mark (0.5 eV and 15%). On the 26 reactions by which the slabs' methods were checked, the mean absolute error was 0.72 eV (21% of the mean size) in ωB97M-V, 0.85 (25%) in ωB97M(2) and 0.32 (9.4%) in CCSD(T). On the 3 that burn ligands, the mean absolute error was 1.68 eV (2.7% of the mean size) in ωB97M-V, 1.68 (2.7%) in ωB97M(2) and 0.32 (2.1%) in CCSD(T) (on the 1 that gave a value). No scored case had Rh or Ir.", "enthalpy_at_25_°C_eV": {"CCSD(T)": -6.07, "ωB97M-V": -5.84, "ωB97M(2)": -5.6}}}, "doses": [{"dose": "MoCl4", "sum": "MoCl4(g) + 4 Si* → MoSi2(s) + 2 SiCl2*", "steps": [{"step": "MoCl4(g) → MoCl4*", "rev-vdW-DF2": [-3.63, 0.0, 3.7, 3.7, 3.6], "r²SCAN+rVV10": [-3.53, 0.0, 3.7, 3.7, 3.6], "optB88-vdW": [-3.48, 0.0, 3.7, 3.7, 3.6], "RPBE": [-1.77, 0.0, 3.7, 3.7, 3.6]}, {"step": "MoCl4* → MoCl3* + Cl*, with no saddle by assumption", "note": "Many starts of MoCl4* fell apart as they relaxed on the learned potential PET-MAD, so the simulation lets it split and rejoin with no saddle, beside any path that has one. DFT didn't test that.", "reaction_energy_eV": {"rev-vdW-DF2": -1.36, "r²SCAN+rVV10": -1.41, "optB88-vdW": -1.38, "RPBE": -1.33}}, {"step": "MoCl3* → MoCl2* + Cl*", "rev-vdW-DF2": [-0.23, 0.62, 5.7, 6.8, 7.6], "r²SCAN+rVV10": [-0.28, 0.63, 5.5, 6.7, 7.5], "optB88-vdW": [-0.21, 0.65, 5.3, 6.5, 7.4], "RPBE": [-0.06, 0.66, 5.2, 6.4, 7.3], "bonds_at_the_saddle": "Mo–Cl 3.94 Å", "log10_prefactor": 12.3}, {"step": "MoCl2* → MoCl* + Cl*", "rev-vdW-DF2": [0.26, 1.24, 0.5, 2.8, 4.4], "r²SCAN+rVV10": [0.31, 1.38, -1.1, 1.5, 3.3], "optB88-vdW": [0.2, 1.19, 1.0, 3.2, 4.7], "RPBE": [-0.13, 0.89, 4.2, 5.9, 7.0], "bonds_at_the_saddle": "Mo–Cl 3.25 Å", "log10_prefactor": 13.7}, {"step": "MoCl* → Mo* + Cl*", "rev-vdW-DF2": [0.59, 1.43, -3.2, -0.5, 1.4], "r²SCAN+rVV10": [0.63, 1.49, -3.7, -1.0, 1.0], "optB88-vdW": [0.61, 1.47, -3.5, -0.8, 1.1], "RPBE": [0.8, 1.59, -4.8, -1.8, 0.2], "bonds_at_the_saddle": "Mo–Cl 3.58 Å", "log10_prefactor": 12.1}, {"step": "Cl* + Si* → SiCl*", "times": "2", "rev-vdW-DF2": [0.14, 1.08, 1.7, 3.7, 5.1], "r²SCAN+rVV10": [0.13, 1.22, 0.1, 2.4, 4.0], "optB88-vdW": [0.09, 1.03, 2.2, 4.1, 5.4], "RPBE": [-0.01, 0.91, 3.4, 5.1, 6.3], "bonds_at_the_saddle": "Si–Cl 2.17 Å", "log10_prefactor": 13.1}, {"step": "SiCl* + Cl* → SiCl2*", "times": "2", "rev-vdW-DF2": [0.33, 1.11, 1.0, 3.1, 4.5], "r²SCAN+rVV10": [0.36, 1.24, -0.3, 1.9, 3.6], "optB88-vdW": [0.3, 1.1, 1.1, 3.2, 4.6], "RPBE": [0.22, 1.1, 1.1, 3.1, 4.6], "bonds_at_the_saddle": "Si–Cl 3.04 Å", "log10_prefactor": 12.8}, {"step": "Mo* → Mo(s)", "reaction_energy_eV": {"rev-vdW-DF2": -1.62, "r²SCAN+rVV10": -1.6, "optB88-vdW": -1.6, "RPBE": -1.41}}, {"step": "1/2 Mo(s) + Si* → 1/2 MoSi2(s)", "times": "2", "reaction_energy_eV": {"rev-vdW-DF2": -0.9, "r²SCAN+rVV10": -0.98, "optB88-vdW": -0.83, "RPBE": -0.88}}]}, {"dose": "SiH2Cl2", "sum": "10 SiH2Cl2(g) + 2 SiCl2* → 8 SiHCl3(g) + 6 H2(g) + 4 Si*", "steps": [{"step": "SiH2Cl2(g) → SiH2Cl2*", "times": "10", "rev-vdW-DF2": [-1.37, 0.0, 4.9, 4.9, 4.8], "r²SCAN+rVV10": [-1.5, 0.0, 4.9, 4.9, 4.8], "optB88-vdW": [-1.27, 0.0, 4.9, 4.9, 4.8], "RPBE": [-0.47, 0.0, 4.9, 4.9, 4.7]}, {"step": "SiH2Cl2* → SiHCl2* + H*", "times": "10", "rev-vdW-DF2": [-0.76, 0.0, 12.4, 12.4, 12.4], "r²SCAN+rVV10": [-0.76, 0.01, 12.4, 12.4, 12.4], "optB88-vdW": [-0.81, 0.0, 12.4, 12.4, 12.4], "RPBE": [-0.77, 0.0, 12.5, 12.4, 12.4], "bonds_at_the_saddle": "Si–H 1.81 Å", "log10_prefactor": 12.4}, {"step": "SiHCl2* → SiCl2* + H*", "times": "10", "rev-vdW-DF2": [-0.11, 0.73, 5.9, 7.2, 8.2], "r²SCAN+rVV10": [-0.1, 0.77, 5.5, 6.9, 7.8], "optB88-vdW": [-0.11, 0.72, 6.0, 7.3, 8.2], "RPBE": [-0.09, 0.75, 5.7, 7.0, 8.0], "bonds_at_the_saddle": "Si–H 2.79 Å", "log10_prefactor": 13.7}, {"step": "SiCl2* → SiCl* + Cl*", "times": "4", "rev-vdW-DF2": [-0.33, 0.77, 4.4, 5.8, 6.8], "r²SCAN+rVV10": [-0.36, 0.87, 3.3, 4.9, 6.1], "optB88-vdW": [-0.3, 0.8, 4.1, 5.6, 6.6], "RPBE": [-0.22, 0.88, 3.2, 4.8, 6.0], "bonds_at_the_saddle": "Si–Cl 3.04 Å", "log10_prefactor": 12.6}, {"step": "SiCl* → Cl* + Si*", "times": "4", "rev-vdW-DF2": [-0.14, 0.93, 2.8, 4.6, 5.8], "r²SCAN+rVV10": [-0.13, 1.09, 1.2, 3.2, 4.6], "optB88-vdW": [-0.09, 0.94, 2.7, 4.5, 5.7], "RPBE": [0.01, 0.93, 2.9, 4.6, 5.8], "bonds_at_the_saddle": "Si–Cl 2.17 Å", "log10_prefactor": 12.8}, {"step": "SiCl2* + Cl* → SiCl3*", "times": "8", "rev-vdW-DF2": [0.82, 1.13, 0.7, 2.8, 4.2], "r²SCAN+rVV10": [0.86, 1.19, 0.0, 2.3, 3.8], "optB88-vdW": [0.83, 1.15, 0.5, 2.6, 4.1], "RPBE": [0.8, 0.99, 2.1, 4.0, 5.2], "bonds_at_the_saddle": "Si–Cl 2.43 Å", "log10_prefactor": 12.7}, {"step": "SiCl3* + H* → SiHCl3*", "times": "8", "rev-vdW-DF2": [1.29, 1.37, -1.4, 1.2, 3.0], "r²SCAN+rVV10": [1.29, 1.35, -1.2, 1.4, 3.1], "optB88-vdW": [1.19, 1.3, -0.7, 1.8, 3.5], "RPBE": [0.89, 1.11, 1.4, 3.5, 4.9], "bonds_at_the_saddle": "Si–H 1.55 Å", "log10_prefactor": 13.2}, {"step": "SiHCl3* → SiHCl3(g)", "times": "8", "rev-vdW-DF2": [0.38, 0.38, 12.2, 12.8, 13.1], "r²SCAN+rVV10": [0.41, 0.41, 12.0, 12.6, 12.9], "optB88-vdW": [0.47, 0.47, 11.3, 12.0, 12.5], "RPBE": [-0.36, 0.0, 13.0, 13.1, 13.1], "log10_prefactor": 16.1}, {"step": "2 H* → H2*", "times": "6", "note": "Its top is the highest of several saddles.", "rev-vdW-DF2": [1.01, 1.18, 2.1, 4.3, 6.0], "r²SCAN+rVV10": [1.17, 1.29, 0.9, 3.4, 5.2], "optB88-vdW": [0.96, 1.14, 2.5, 4.7, 6.3], "RPBE": [0.86, 1.11, 2.8, 5.0, 6.5], "bonds_at_the_saddle": "H–H 0.76 Å", "log10_prefactor": 14.8}, {"step": "H2* → H2(g)", "times": "6", "rev-vdW-DF2": [0.06, 0.06, 11.4, 11.4, 11.3], "r²SCAN+rVV10": [0.05, 0.05, 11.5, 11.4, 11.4], "optB88-vdW": [0.07, 0.07, 11.3, 11.2, 11.2], "RPBE": [-0.01, 0.0, 12.2, 12.0, 11.8], "log10_prefactor": 11.9}]}]}, "competing_reactions": {"fastest_steps_of_each_reactant_and_ligand": {"MoCl4*": [{"step": "MoCl4* → MoCl3* + Cl*", "rev-vdW-DF2": [-1.36, 0.02, 12.4, 12.5, 12.5], "r²SCAN+rVV10": [-1.41, 0.02, 12.4, 12.5, 12.5], "optB88-vdW": [-1.38, 0.01, 12.6, 12.6, 12.6], "RPBE": [-1.33, 0.01, 12.6, 12.6, 12.7], "bonds_at_the_saddle": "Mo–Cl 2.82 Å", "log10_prefactor": 12.7}, {"step": "MoCl4* + Si* → MoCl3* + SiCl*", "rev-vdW-DF2": [-1.21, 0.79, 5.0, 6.5, 7.5], "r²SCAN+rVV10": [-1.28, 0.94, 3.4, 5.1, 6.4], "optB88-vdW": [-1.3, 0.62, 6.8, 7.9, 8.7], "RPBE": [-1.35, 0.74, 5.5, 6.9, 7.9], "bonds_at_the_saddle": "Mo–Cl 2.60 Å, Cl–Si 2.46 Å", "log10_prefactor": 13.4}, {"step": "MoCl4* + SiH3* → MoCl3* + SiH3Cl*", "rev-vdW-DF2": [-0.49, 1.38, -1.2, 1.3, 3.1], "r²SCAN+rVV10": [-0.57, 1.35, -0.9, 1.6, 3.3], "optB88-vdW": [-0.44, 1.35, -0.9, 1.6, 3.3], "RPBE": [-0.62, 1.28, -0.1, 2.2, 3.8], "bonds_at_the_saddle": "Mo–Cl 2.53 Å, Cl–Si 2.51 Å", "log10_prefactor": 13.5}, {"step": "MoCl4* → MoCl4(g)", "rev-vdW-DF2": [3.63, 3.63, -19.1, -12.5, -7.9], "r²SCAN+rVV10": [3.53, 3.53, -18.0, -11.6, -7.2], "optB88-vdW": [3.48, 3.48, -17.5, -11.2, -6.8], "RPBE": [1.77, 1.77, 0.8, 3.9, 6.0], "log10_prefactor": 19.4}], "SiH2Cl2*": [{"step": "SiH2Cl2* → SiHCl2* + H*", "values": "as above"}, {"step": "SiH2Cl2* → SiH2Cl2(g)", "rev-vdW-DF2": [1.37, 1.37, 2.3, 4.8, 6.5], "r²SCAN+rVV10": [1.5, 1.5, 1.0, 3.7, 5.6], "optB88-vdW": [1.27, 1.27, 3.4, 5.7, 7.2], "RPBE": [0.47, 0.47, 12.0, 12.8, 13.1], "log10_prefactor": 16.9}, {"step": "SiH2Cl2* → SiH2Cl* + Cl*", "rev-vdW-DF2": [-0.91, 1.06, 1.5, 3.4, 4.8], "r²SCAN+rVV10": [-0.88, 1.18, 0.2, 2.4, 3.9], "optB88-vdW": [-0.99, 1.09, 1.1, 3.1, 4.6], "RPBE": [-0.8, 1.19, 0.1, 2.3, 3.8], "bonds_at_the_saddle": "Cl–Si 2.88 Å", "log10_prefactor": 12.8}]}, "the_precursor_alone": {"about": "One dose and purge of the precursor on the clean face at 400 °C, in rev-vdW-DF2's simulation.", "gases_given_off_less_taken_up_per_nm2": {"MoCl4(g)": -4.2, "MoCl3(g)": 1.1, "SiCl2(g)": 0.72, "SiCl4(g)": 0.0061}, "left_on_each_nm2": {"MoCl3*": 3.0, "SiCl2*": 1.3, "Cl*": 0.086}, "doubt": "For its gases to leave at 400 °C, the model's crowding has to weaken their binding: MoCl3's by at least 2.2 eV. On a real face they may stay, or react in another way.", "one_of_its_routes": "3/8 Mo5Si3(s) + MoCl4(g) → 5/8 Mo3Si(s) + MoCl3* + 1/2 SiCl2*", "steps": [{"step": "MoCl4(g) → MoCl4*", "values": "as above"}, {"step": "MoCl4* → MoCl3* + Cl*, with no saddle by assumption", "values": "as above"}, {"step": "3/4 Mo5Si3(s) → 5/4 Mo3Si(s) + Si*", "times": "1/2", "reaction_energy_eV": {"rev-vdW-DF2": 0.93, "r²SCAN+rVV10": 1.01, "optB88-vdW": 0.9, "RPBE": 0.94}}, {"step": "Cl* + Si* → SiCl*", "times": "1/2", "values": "as above"}, {"step": "SiCl* + Cl* → SiCl2*", "times": "1/2", "values": "as above"}]}, "by_thermodynamics": {"about": "Each reactant's most favourable overall reaction by itself or with the film, whatever its rate, among the calculated solids and this network's gases, by rev-vdW-DF2's free energy at 300 °C.", "MoCl4": {"reaction": "Mo5Si3(s) + MoCl4(g) → 2 Mo3Si(s) + SiCl4(g)", "electronic energy, and free energy at 200, 300 and 400 °C with each gas at 1 bar, in eV": {"rev-vdW-DF2": [-1.92, -1.68, -1.63, -1.58], "r²SCAN+rVV10": [-1.75, -1.51, -1.46, -1.41], "optB88-vdW": [-1.85, -1.61, -1.56, -1.51], "RPBE": [-1.47, -1.22, -1.18, -1.13]}, "agreement": "The functionals agree on the sign at 300 °C, where they differ by up to 0.45 eV, or 31% of its mean size."}, "SiH2Cl2": {"reaction": "1/14 Mo5Si3(s) + SiH2Cl2(g) → 5/14 MoSi2(s) + 1/2 SiCl4(g) + H2(g)", "electronic energy, and free energy at 200, 300 and 400 °C with each gas at 1 bar, in eV": {"rev-vdW-DF2": [-0.37, -0.54, -0.57, -0.6], "r²SCAN+rVV10": [-0.38, -0.55, -0.58, -0.61], "optB88-vdW": [-0.26, -0.43, -0.46, -0.49], "RPBE": [-0.23, -0.4, -0.43, -0.46]}, "agreement": "The functionals agree on the sign at 300 °C, where they differ by up to 0.15 eV, or 29% of its mean size."}}, "decomposition_in_the_gas": {"method": "Single points in Gaussian bases in our DFT code, on PBE0-D3(BJ) structures, for the single steps that a search with the learned potential OrbMol-v2 found likeliest. Saddles have transition-state theory's rates, and bonds that break without one a ceiling, from rejoining at every collision. The rates are for 10 Pa of the vapour in 100 Pa of N2, and are forward ones alone, so less is lost where the products rejoin. Surfaces, chains and routes of several steps aren't counted, and can be far faster. Against 5 measured rates of silanes' and aluminium alkyls' eliminations at high pressure, the rates were off by a mean factor of 18.1 in ωB97M-V, 19.8 in PBE0-D3(BJ) and 86.0 in r²SCAN-D4. As free-energy barriers, in ωB97M-V, 8 differences between them of over 0.2 eV (0.68 on average) were 29% off, and 100% had the right sign. So ωB97M-V missed our pass mark (tenfold, with differences under 50% off and 85% right in sign). No transition metal's rate was checked, nor the slowing at low pressure. These rates aren't in the simulation.", "MoCl4": {"fastest_at_400_°C": "MoCl4 → MoCl3 + Cl", "log10 of a ceiling on the calculated channels' forward rate per second at 200, 300 and 400 °C": {"ωB97M-V": [-19.1, -13.3, -9.4], "PBE0-D3(BJ)": [-20.2, -14.2, -10.2], "r²SCAN-D4": [-22.6, -16.1, -11.7], "ωB97M(2)": [-20.0, -14.1, -10.0], "CCSD(T)": [-18.8, -13.1, -9.2]}}, "SiH2Cl2": {"fastest_at_400_°C": "SiH2Cl2 → SiHCl + HCl", "log10 of the calculated channels' forward rate per second at 200, 300 and 400 °C": {"ωB97M-V": [-18.9, -13.3, -9.4], "PBE0-D3(BJ)": [-17.4, -12.1, -8.4], "r²SCAN-D4": [-18.2, -12.7, -8.9], "ωB97M(2)": [-19.7, -14.0, -10.0], "CCSD(T)": [-19.3, -13.6, -9.7]}}}}, "simulated_growth": {"about": "Simulated every 25 °C. Growth is the metal's atoms a nm² in the last cycle, and counts from 0.15. It's unlimited, as in chemical vapour deposition, if it's over 30 or if a dose of the precursor by itself still deposits over a quarter as much after 200 to 1,900 s of it, on the shared steps, which lack any traps or routes that this cycle's add. That deposit may then still be changing, by tenfold or more. What one reactant deposits otherwise is named at about that share, and etching is a net loss of the metal. Such rates assume an endless supply of gas. Self-limited growth needn't be saturated, since the cycle may clear the residues that stop a reactant by itself. A window is where growth is self-limited, the metal's share of the deposit is within 9 at.% of the film's, the precursor doesn't go on depositing with its residues, and no foreign solid is named. One is named only if it's favoured at the end of every dose (in unlimited growth, of the precursor's), among the elements and the incomplete set of compounds, nearly all binary, that were calculated. The face also has to hold over one atom a nm² of each of its foreign elements, even if only in whole ligands, so a solid may be favoured within a window too. Of several, the one that gains most for each of its atoms is named, though another may be more stable. All four functionals put every checked deposition from a halide, a carbonyl or RuO4 too far uphill, by about half of its enthalpy's mean size, so a lack of growth, or etching, may be false even where they agree.", "doubt": "MoCl3 leaves as fast as its vapour pressure in the model allows at 350 to 400 °C in rev-vdW-DF2; 350 to 425 °C in r²SCAN+rVV10; 375 to 425 °C in optB88-vdW. That rate is an upper bound, and the pressure can be several powers of ten off, so any etching, onset or end of growth there is unsure.", "rev-vdW-DF2": {"outcomes": {"50 to 275 °C": "no growth of Mo5Si3", "300 to 400 °C": "self-limited growth, off the film's composition", "425 to 650 °C": "self-limited growth, off the film's composition; a dose converts or removes nearly all of the main solid within reach, so the amounts may depend on that assumed depth"}, "°C": [100, 150, 200, 250, 300, 350, 400], "Mo in a cycle": [0, 0, 0, 0.015, 0.33, 1.3, 3.7], "Si in a cycle": [0, 0, 0.012, 0.029, 0.67, 2.6, 7.5], "Mo from the precursor alone": [0, 0, 0, 0, 0.0057, 0, 0], "at_275_°C_where_the_cycles_give_no_growth": {"left_on_each_nm2": {"SiCl2*": 3.3, "MoCl3*": 3.0, "SiCl*": 0.79, "Si*": 0.63}, "most_limiting_step": "2 H* → H2*, in the dose and purge of SiH2Cl2. Its barrier on the bare face is 1.18 eV. Made ten times faster both ways, it raises the growth a few cycles later from 0.095 to 0.26, the most of 15 tried that pile up no residue. Over the last 20 of 200 more cycles the mean growth is 0.26 with that haste, and 0.095 without."}}, "r²SCAN+rVV10": {"outcomes": {"50 to 300 °C": "no growth of Mo5Si3", "325 to 450 °C": "self-limited growth, off the film's composition", "475 to 650 °C": "self-limited growth, off the film's composition; a dose converts or removes nearly all of the main solid within reach, so the amounts may depend on that assumed depth"}, "°C": [100, 150, 200, 250, 300, 350, 400], "Mo in a cycle": [0, 0, 0, 0, 0.11, 0.79, 2.7], "Si in a cycle": [0, 0, 0, 0, 0.22, 1.6, 5.4], "Mo from the precursor alone": [0, 0, 0, 0, 0, 0, 0], "at_300_°C_where_the_cycles_give_no_growth": {"left_on_each_nm2": {"Si*": 8.5, "MoCl3*": 3.0, "SiCl*": 1.0, "SiCl2*": 0.52}, "most_limiting_step": "MoCl* → Mo* + Cl*, in the dose and purge of MoCl4. Its barrier on the bare face is 1.49 eV. Made ten times faster both ways, it raises the growth a few cycles later from 0.11 to 0.24, the most of 15 tried that pile up no residue. Over the last 20 of 200 more cycles the mean growth is 0.24 with that haste, and 0.11 without. It makes a bare adatom, which real growth may not need."}}, "optB88-vdW": {"outcomes": {"50 to 275 °C": "no growth of Mo5Si3", "300 to 375 °C": "self-limited growth, off the film's composition", "400 to 650 °C": "self-limited growth, off the film's composition; a dose converts or removes nearly all of the main solid within reach, so the amounts may depend on that assumed depth"}, "°C": [100, 150, 200, 250, 300, 350, 400], "Mo in a cycle": [0, 0, 0, 0, 0.18, 1.4, 4.5], "Si in a cycle": [0, 0, 0, 0.0098, 0.35, 2.8, 8.9], "Mo from the precursor alone": [0, 0, 0, 0, 0, 0, 0], "at_275_°C_where_the_cycles_give_no_growth": {"left_on_each_nm2": {"SiCl2*": 3.8, "MoCl3*": 3.0, "SiCl*": 0.32, "Si*": 0.29}, "most_limiting_step": "2 H* → H2*, in the dose and purge of SiH2Cl2. Its barrier on the bare face is 1.14 eV. Made ten times faster both ways, it raises the growth a few cycles later from 0.034 to 0.16, the most of 13 tried that pile up no residue. Over the last 20 of 200 more cycles the mean growth is 0.17 with that haste, and 0.034 without."}}, "RPBE": {"outcomes": {"50 to 275 °C": "no growth of Mo5Si3", "300 °C": "no growth of Mo5Si3; a dose converts or removes nearly all of the main solid within reach, so the amounts may depend on that assumed depth", "325 to 500 °C": "self-limited growth, off the film's composition; a dose converts or removes nearly all of the main solid within reach, so the amounts may depend on that assumed depth", "525 to 650 °C": "etching; a dose converts or removes nearly all of the main solid within reach, so the amounts may depend on that assumed depth"}, "°C": [100, 150, 200, 250, 300, 350, 400], "Mo in a cycle": [0, 0, 0, 0, 0.06, 0.58, 0.97], "Si in a cycle": [0, 0, 0, 0, 0.12, 1.2, 1.9], "Mo from the precursor alone": [0, 0, 0, 0, 0, 0, -0.093], "at_300_°C_where_the_cycles_give_no_growth": {"left_on_each_nm2": {"Cl*": 3.0}, "most_limiting_step": "MoCl* → Mo* + Cl*, in the dose and purge of MoCl4. Its barrier on the bare face is 1.59 eV. Made ten times faster both ways, it raises the growth a few cycles later from 0.06 to 0.45, the most of 19 tried that pile up no residue. Over the last 20 of 200 more cycles the mean growth is 0.45 with that haste, and 0.06 without. It makes a bare adatom, which real growth may not need."}}, "rev-vdW-DF2, if every adsorbate crowds every other": {"50 to 200 °C": "no growth of Mo5Si3, with solid MoCl2 favoured", "225 to 400 °C": "no growth of Mo5Si3", "425 °C": "self-limited growth", "450 to 500 °C": "self-limited growth, off the film's composition", "525 to 650 °C": "self-limited growth, off the film's composition; a dose converts or removes nearly all of the main solid within reach, so the amounts may depend on that assumed depth"}, "rev-vdW-DF2, if a metal atom can join or leave the film with one halogen, as at a kink": {"50 to 200 °C": "no growth of Mo5Si3", "225 to 350 °C": "self-limited growth, off the film's composition", "375 to 650 °C": "self-limited growth, off the film's composition; a dose converts or removes nearly all of the main solid within reach, so the amounts may depend on that assumed depth"}}, "one_simulated_cycle": {"about": "Cycle 4 of rev-vdW-DF2's simulation at 350 °C, on each nm². Only the largest amounts are given.", "doses": [{"dose": "MoCl4", "gases_given_off_less_taken_up": {"MoCl4(g)": -1.5, "SiCl2(g)": 0.43, "MoCl3(g)": 0.18}, "left_after_its_purge": {"SiCl2*": 3.4, "MoCl3*": 3.0, "SiCl*": 0.076}, "change_in_solids": {"MoSi2(s)": 0.57, "Mo5Si3(s)": 0.14}}, {"dose": "SiH2Cl2", "gases_given_off_less_taken_up": {"SiH2Cl2(g)": -390000, "H2(g)": 390000, "SiCl2(g)": 390000, "SiHCl3(g)": 84, "SiH3Cl(g)": 74, "HCl(g)": 0.31, "SiH4(g)": 0.0081}, "left_after_its_purge": {"Si*": 4.0, "MoCl3*": 2.9, "SiCl2*": 0.91, "SiCl*": 0.64, "MoCl2*": 0.1, "Cl*": 0.083}, "change_in_solids": {"MoSi2(s)": 0.75, "Mo5Si3(s)": -0.14}}]}, "simulated_window_up_to_400_°C": {"rev-vdW-DF2": "none", "r²SCAN+rVV10": "none", "optB88-vdW": "none", "RPBE": "none", "agreement": "No functional has one.", "rev-vdW-DF2, if every adsorbate crowds every other": "none", "rev-vdW-DF2, if a metal atom can join or leave the film with one halogen, as at a kink": "none", "self-limited growth, without the window's other conditions": {"rev-vdW-DF2": "300 to 400 °C", "r²SCAN+rVV10": "325 to 400 °C", "optB88-vdW": "300 to 400 °C", "RPBE": "325 to 400 °C"}}}